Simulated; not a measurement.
{"formula": "Ag4AsSe5", "space_group": "I4", "property": "optical response and colour of a metal", "method": {"name": "r²SCAN", "program": "dft", "known_error": "In our tests on 21 metals, its reflectance near 633 nm missed the measured one by 4 percentage points in the median, but by 19 to 28 in copper, TiN and AuAl₂, and in an earlier test by 38 in VN."}, "notes": ["The spectrum is that of independent particles, without local fields or spin–orbit coupling. The free electrons' damping isn't calculated, but taken as 0.1 eV. The transitions between bands are smeared by 0.1 eV, and their lifetimes, which would smooth peaks and dips, are left out.", "A reflectance is a flat surface's at normal incidence, and the colour is that of its mirror reflection in daylight. They and ε are means over polarisations. The film is free-standing and has that mean ε, and the sunlight is AM1.5G. The sphere is far smaller than the wavelength, and a value for a range is a mean over photon energy. The dip is the lowest clear local minimum from 390 to 750 nm, and its place is only rough.", "r²SCAN puts the filled d bands of Ag too high, so any transitions from them begin too low, in a true metal by some tenths of an eV.", "The lowest plasmon is taken as the first energy at which ε₁ rises through zero with an ε₂ under 2, or under 5 if that zero is sharp. The strongest peak of energy loss can lie far higher. Over 8 eV ε₁ often grazes zero, so the plasmon can be many eV wide, and another zero could have counted. Its energy hasn't been tested against measurement."], "structure": {"cell": {"a": 8.755, "c": 5.462}, "sites": [["Ag", "8c", 0.1034, 0.2954, 0], ["As", "2a", 0, 0, 0.489], ["Se", "2a", 0, 0, 0.0396], ["Se", "8c", 0.0858, 0.2935, 0.5016]], "relaxed_in": "r²SCAN", "starting_structure": "a calculated one from the Alexandria database"}, "values": {"unscreened_plasma_energy_of_free_electrons_eV": 3.93, "least_unscreened_plasma_energy_over_polarisations_eV": 3.52, "polarisation_of_plasmon_and_onset": "along c", "lowest_plasmon_eV": 16.24, "interband_onset_eV": null, "reflectance_percent": {"450 nm": 44, "550 nm": 35, "633 nm": 32, "650 nm": 32}, "permittivity_at_633_nm": {"ε1": 2.3, "ε2": 5.3}, "dip_in_reflectance": {"wavelength_nm": 650, "reflectance_percent": 32}, "interband_ε2": {"0.5 eV": 106, "0.75 eV": 37, "1 eV": 16, "1.25 eV": 8.5, "1.5 eV": 6.3, "2 eV": 5.3, "3 eV": 12, "5 eV": 7.3}, "colour_CIELAB": {"L*": 65, "a*": 2, "b*": -10, "C*": 10}, "sunlight_absorbed_by_an_opaque_piece_percent": 43, "daylight_through_a_10_nm_film_percent": 45, "width_of_hyperbolic_range_eV": 0.0, "absorption_of_a_small_sphere_in_water_um2_per_um3": {"400 to 700 nm": 17, "700 to 1350 nm": 13}, "mean_interband_ε2_from_800_to_2500_nm": 27}, "ground_state": {"method": "r²SCAN", "program": "dft", "energy_above_hull_meV_per_atom": 51, "magnetic_order": "none"}, "notes_on_the_results": {"notes": ["The free electrons' plasma energy is 3.93 eV (3.5 across c and 4.6 along c). The plasmon is given for light polarised along c, where the crystal conducts best. That polarisation's ε₁ first rises through zero at 2.14 eV, but with an ε₂ of 5.1 that is too damped to count as a plasmon. The lowest zero that is sharp, or has little loss, is the plasmon at 16.24 eV. By axis, the lowest plasmons are: 1.76 eV across c and none under 8 eV (a zero at 2.14 eV is too damped) along c.", "Up to 8 eV, the mean ε₂ of the transitions between bands has a local peak of 14 at 2.8 eV. For light polarised along c, the ε₂ of the transitions between bands is already over 1 at 0.3 eV, the lowest energy that is looked at, so no onset is given. A clear window, in which it stays under 1 just above the plasmon, is looked for only where the plasmon lies under 5 eV.", "At 633 nm, by axis, ε is 5.0 + 4.8i across c and −3.1 + 6.1i along c. Depending on the polarisation, it reflects 24% across c and 48% along c, a contrast of 24 points.", "Between 0.5 and 5 eV, a small sphere of it in water absorbs with its most prominent peak at 1.65 eV, where its cross-section for each volume is 36 μm² per μm³ and ε is −3.1 + 3.9i for the polarisation that absorbs most. By 5 eV that cross-section has risen further, to 65. The sphere's plasmon needs ε₁ near −3.5 and a small ε₂.", "From 3.23 eV to 4.17 eV, ε₁ is negative for one polarisation and positive for another, and that is the widest of several such stretches. But to count as hyperbolic it has to be larger in size than ε₂ in both, and no such range is 0.05 eV wide. Within that stretch it comes nearest at 3.79 eV, where ε is −1.5 + 10i across c and 1.4 + 9.6i along c."]}, "run_times": {"this_property": ["r²SCAN single point with independent-particle optics (10 atoms, 320 k-points, 80-point k-mesh for the optics, 147 bands, k·p interpolation between the k-points): 2.0 min on 4 vCPUs (Intel Xeon)."]}}